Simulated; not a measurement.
{"material": "amorphous SiO₂/largely crystalline HfO₂ with an oxide layer of 50% B and 50% Mo", "family": "dipole layers between amorphous silica and largely crystalline hafnia", "design": {"dopant": "Mo", "codopant": "B", "share": 50}, "added_cations_1e14_per_cm2": {"B": 3.63, "Mo": 3.63}, "method": "Learned potentials made this structure. NEP89 quenched the two films, and PET-MAD relaxed them, and then, with every mass set to 25 u, melted the middle of the stack at 5000 K, held it at 3200 K for 4.5 ps, cooled it to 1400 K in 9 ps and then to 100 K, and relaxed it. r²SCAN at 500 eV (PAW, Γ point, dipole correction) then relaxed it for up to 12 steps, towards 0.12 eV/Å. Atoms tagged 0 stayed where the potentials put them, and those tagged 2 moved as one body. The undoped stacks' and crystalline oxides' values were calculated beforehand in the DFT code, with the same PAW files. A threshold shift is the vacuum step of a blank, which is the same stack with a layer of HfO₂, less this stack's.", "check_against_measurements": "This method missed its check: for six elements, differences between mean shifts were 0.32 V off, where 0.25 was allowed and predicting no change gives 0.44. That supports a large change's direction, and not its size. The other quantities are unchecked. No measured shift was compared for B. No measured shift was compared for Mo.", "limits": "There is no silicon channel, gate metal or fixed charge, and the layer was put at the interface by hand. The potentials have no explicit long-range electrostatics. PET-MAD's energies favour large dipoles more than r²SCAN's do, so it probably exaggerates differences between layers. The slab's free faces can set its gap. The melt's height is fixed by an assumed volume for each oxide, which the added thickness mostly repeats.", "note": "This is one small glass. Its step scatters from glass to glass by 0.6 to 1.2 V, depending on the layer, so only the mean of many is a prediction. A state's shares are as the DFT code divides it among the atoms, and another division would give other shares.", "zero_of_the_shifts": "The blank only adds HfO₂ to HfO₂, which should shift nothing, yet its vacuum step lies 0.26 ± 0.05 V from that of the stack with no layer, for an unknown cause. So the zero of these shifts is unsure by about that much, and those from the blank were mostly more negative than the measured ones. This layer's mean shift is negative from the blank and positive from the stack with no layer, so the calculation doesn't show which way it moves a threshold.", "threshold_shift_of_all_cells_V": {"mean": -0.224, "standard_error": 0.072, "cells": 122, "mean_from_the_stack_with_no_layer": 0.048}, "r2SCAN": {"vacuum_step_hafnia_less_silica_eV": -2.716, "slab_gap_eV": 2.761, "highest_filled_state_shares": {"O": 0.97, "Si": 0.01, "Hf": 0.0, "B": 0.0, "Mo": 0.02}, "lowest_empty_state_shares": {"O": 0.39, "Si": 0.0, "Hf": 0.04, "B": 0.01, "Mo": 0.55}, "threshold_shift_V": 0.939, "largest_force_left_eV_per_angstrom": 0.752, "dopants": {"B": {"effective_coordination_number": 2.96, "oxygen_bond_angstrom": 1.362, "share_of_its_oxygens_on_Si": 0.5, "share_of_its_oxygens_on_Hf": 0.42}, "Mo": {"effective_coordination_number": 3.84, "oxygen_bond_angstrom": 1.766, "share_of_its_oxygens_on_Si": 0.18, "share_of_its_oxygens_on_Hf": 0.53}}, "Si_O_Si_bridges": 42, "oxygens_on_one_Si": 12, "O_O_bonds": 0}, "structure_from_the_learned_potentials": {"cell_angstrom": [10.5, 10.5, 30.0], "elements": "O O Si O Si Si Si O O O O Si O O O O O O O Si O Si O Si O Si Si O O Si O Si O O O O O Si O O Si O Si Si O O Si O O O O Si Si O O O Si O Si O O O O O O O O Si O Si Si O O O O O Hf O O Hf Hf Hf O O Hf O O O O O Hf O O Hf Hf Hf Hf O O O O O Hf O Hf O O O Hf O O O O O O O Hf Hf Hf Hf Hf O Hf Hf O O O O O O Hf O O Hf O O O Hf O O Hf O O O O O O B Mo O Mo Mo O O O O O O O O O O O B B O O O B Mo", "tags": "10101110010010010110101010010010010000111011101000000100111001110110001011212111111121122221121212111121122121122222111111212111111121111221111111111111111111111111111111", "positions_angstrom": [[3.637, 1.361, 10.03], [4.858, 1.587, 7.642], [5.04, 6.937, 9.557], [4.294, 5.002, 6.721], [10.165, 1.435, 10.693], [2.539, 1.807, 11.149], [0.092, 1.783, 13.537], [9.667, 4.363, 6.125], [8.791, 8.791, 8.268], [2.192, 3.381, 11.092], [9.619, 6.216, 7.788], [8.195, 3.984, 6.746], [4.534, 6.202, 10.961], [8.882, 0.385, 5.174], [7.023, 5.058, 6.39], [10.164, 2.937, 10.033], [2.601, 3.229, 5.909], [1.215, 0.964, 10.743], [9.653, 1.486, 12.24], [2.325, 1.642, 6.01], [0.837, 3.241, 13.302], [7.65, 1.052, 6.02], [5.211, 9.236, 12.424], [9.894, 7.629, 8.525], [2.876, 7.867, 16.047], [5.708, 5.776, 6.977], [1.197, 8.036, 6.249], [0.486, 5.394, 11.728], [0.794, 8.129, 7.846], [0.125, 5.529, 6.694], [5.836, 8.268, 10.01], [8.999, 10.402, 8.274], [2.305, 1.253, 7.613], [3.388, 3.923, 19.921], [0.942, 1.291, 5.267], [7.701, 0.554, 7.572], [5.988, 5.991, 8.565], [3.509, 1.893, 8.52], [7.726, 8.823, 11.663], [9.083, 7.048, 12.47], [3.944, 6.264, 12.523], [0.524, 9.231, 5.396], [6.257, 9.293, 11.19], [2.727, 0.749, 13.89], [6.71, 1.85, 15.936], [8.339, 3.732, 8.342], [1.543, 4.298, 12.261], [3.242, 3.494, 8.529], [4.696, 9.592, 7.086], [5.389, 7.23, 6.316], [7.774, 2.646, 5.967], [4.857, 0.524, 6.384], [4.173, 8.086, 6.993], [8.736, 5.245, 10.484], [3.883, 7.493, 8.487], [3.593, 0.827, 5.401], [8.772, 3.759, 9.882], [3.43, 9.795, 13.869], [9.744, 6.282, 11.219], [1.544, 5.079, 7.354], [6.196, 0.616, 5.486], [6.276, 0.316, 10.625], [3.755, 4.775, 15.924], [10.149, 7.38, 10.097], [0.556, 6.672, 5.628], [9.278, 0.436, 9.777], [2.776, 5.186, 12.821], [10.387, 0.167, 5.754], [2.803, 8.039, 6.133], [2.924, 4.26, 7.124], [5.092, 5.412, 15.311], [10.269, 0.291, 7.364], [5.002, 2.86, 21.611], [8.468, 1.197, 22.04], [6.054, 4.588, 23.003], [2.498, 10.223, 18.749], [1.779, 6.334, 23.979], [2.625, 6.266, 22.066], [5.961, 4.635, 19.026], [1.898, 6.639, 20.119], [4.545, 9.742, 19.36], [2.897, 4.32, 17.669], [7.432, 10.117, 20.428], [8.367, 8.147, 22.007], [9.464, 1.085, 23.757], [8.367, 4.468, 21.964], [1.59, 2.797, 18.209], [6.052, 1.087, 23.01], [8.25, 2.835, 24.104], [3.109, 8.086, 23.941], [6.942, 6.34, 22.384], [4.429, 8.397, 17.764], [10.468, 7.951, 15.823], [1.78, 9.831, 23.983], [4.104, 8.022, 22.168], [6.943, 2.836, 22.385], [1.257, 3.058, 20.182], [8.248, 6.329, 24.1], [5.027, 6.294, 21.481], [0.7, 7.927, 20.891], [3.966, 1.133, 20.149], [3.315, 8.266, 20.289], [9.466, 4.586, 23.744], [9.665, 3.071, 19.889], [2.509, 1.135, 17.088], [3.105, 1.083, 23.93], [0.028, 2.827, 23.041], [3.644, 10.111, 16.44], [6.943, 9.837, 22.388], [8.928, 10.407, 16.244], [9.799, 9.711, 19.606], [8.248, 9.831, 24.11], [0.027, 6.333, 23.044], [0.026, 9.831, 23.052], [6.052, 8.087, 23.011], [0.74, 4.58, 24.817], [4.035, 4.573, 22.11], [4.071, 1.073, 22.176], [8.337, 8.454, 15.946], [8.101, 4.376, 19.691], [5.378, 6.58, 18.465], [7.723, 6.289, 20.342], [9.465, 8.086, 23.753], [8.2, 8.295, 19.78], [3.107, 4.587, 23.929], [1.242, 5.456, 16.718], [0.6, 1.134, 20.603], [2.494, 9.968, 22.084], [8.358, 4.527, 17.671], [8.28, 6.431, 15.49], [5.07, 2.712, 19.392], [4.993, 9.794, 21.536], [0.739, 1.086, 24.826], [9.027, 1.068, 20.051], [3.359, 7.766, 12.717], [5.442, 2.799, 12.249], [8.35, 7.845, 17.899], [1.778, 2.832, 23.977], [0.738, 8.08, 24.824], [0.652, 0.591, 16.659], [1.268, 9.746, 20.273], [6.062, 8.18, 19.538], [0.872, 5.001, 19.997], [2.482, 2.864, 22.068], [9.157, 3.995, 14.957], [9.808, 1.625, 14.939], [8.203, 8.638, 13.973], [4.002, 8.943, 12.987], [1.289, 7.216, 16.68], [3.247, 1.462, 12.534], [8.003, 4.76, 15.885], [6.116, 2.212, 10.818], [6.636, 9.509, 16.387], [8.308, 1.376, 18.186], [7.84, 2.846, 10.85], [5.699, 6.38, 16.516], [7.099, 2.664, 20.28], [4.969, 6.046, 13.803], [2.854, 1.674, 15.193], [1.14, 0.543, 13.603], [5.568, 3.192, 9.556], [3.407, 6.091, 18.562], [6.345, 4.331, 15.176], [8.329, 8.184, 12.721], [3.692, 8.83, 16.717], [5.737, 0.726, 18.389], [1.137, 7.701, 18.351], [4.053, 2.644, 17.648], [10.022, 0.727, 15.953], [7.083, 0.651, 17.042]]}, "structure_after_r2SCAN": {"cell_angstrom": [10.5, 10.5, 30.0], "elements": "O O Si O Si Si Si O O O O Si O O O O O O O Si O Si O Si O Si Si O O Si O Si O O O O O Si O O Si O Si Si O O Si O O O O Si Si O O O Si O Si O O O O O O O O Si O Si Si O O O O O Hf O O Hf Hf Hf O O Hf O O O O O Hf O O Hf Hf Hf Hf O O O O O Hf O Hf O O O Hf O O O O O O O Hf Hf Hf Hf Hf O Hf Hf O O O O O O Hf O O Hf O O O Hf O O Hf O O O O O O B Mo O Mo Mo O O O O O O O O O O O B B O O O B Mo", "tags": "10101110010010010110101010010010010000111011101000000100111001110110001011212111111121122221121212111121122121122222111111212111111121111221111111111111111111111111111111", "positions_angstrom": [[3.492, 1.154, 9.915], [4.858, 1.587, 7.642], [5.041, 6.952, 9.539], [4.294, 5.002, 6.721], [10.095, 1.385, 10.735], [2.506, 1.695, 11.062], [0.131, 1.744, 13.523], [9.667, 4.363, 6.125], [8.791, 8.791, 8.268], [2.139, 3.264, 11.008], [9.619, 6.216, 7.788], [8.195, 3.984, 6.746], [4.53, 6.211, 10.925], [8.882, 0.385, 5.174], [7.023, 5.058, 6.39], [10.069, 2.887, 10.095], [2.601, 3.229, 5.909], [1.13, 0.887, 10.791], [9.591, 1.455, 12.294], [2.325, 1.642, 6.01], [0.877, 3.188, 13.266], [7.65, 1.052, 6.02], [5.264, 8.869, 12.529], [9.894, 7.629, 8.525], [3.045, 7.946, 15.909], [5.708, 5.776, 6.977], [1.197, 8.036, 6.249], [0.545, 5.333, 11.658], [0.794, 8.129, 7.846], [0.125, 5.529, 6.694], [5.812, 8.301, 9.992], [8.999, 10.402, 8.274], [2.305, 1.253, 7.613], [3.58, 3.901, 19.795], [0.942, 1.291, 5.267], [7.701, 0.554, 7.572], [5.988, 5.991, 8.565], [3.509, 1.893, 8.52], [7.74, 8.653, 11.637], [9.174, 6.962, 12.49], [3.954, 6.171, 12.474], [0.524, 9.231, 5.396], [6.252, 9.162, 11.289], [2.794, 0.705, 13.758], [6.947, 1.748, 15.752], [8.339, 3.732, 8.342], [1.57, 4.209, 12.182], [3.242, 3.494, 8.529], [4.696, 9.592, 7.086], [5.389, 7.23, 6.316], [7.774, 2.646, 5.967], [4.857, 0.524, 6.384], [4.173, 8.086, 6.993], [8.716, 5.203, 10.519], [3.883, 7.493, 8.487], [3.593, 0.827, 5.401], [8.697, 3.726, 9.895], [3.449, 9.736, 13.773], [9.785, 6.222, 11.193], [1.544, 5.079, 7.354], [6.196, 0.616, 5.486], [6.189, 0.256, 10.983], [3.892, 4.862, 15.941], [10.157, 7.348, 10.092], [0.556, 6.672, 5.628], [9.213, 0.404, 9.801], [2.84, 5.038, 12.742], [10.387, 0.167, 5.754], [2.803, 8.039, 6.133], [2.924, 4.26, 7.124], [5.21, 5.427, 15.231], [10.269, 0.291, 7.364], [5.166, 2.849, 21.468], [8.625, 1.181, 21.887], [6.207, 4.574, 22.842], [2.716, 10.226, 18.609], [1.932, 6.32, 23.819], [2.748, 6.235, 21.895], [6.161, 4.64, 18.844], [2.084, 6.652, 19.945], [4.734, 9.759, 19.211], [2.958, 4.37, 17.64], [7.59, 10.116, 20.276], [8.514, 8.136, 21.851], [9.617, 1.071, 23.597], [8.527, 4.452, 21.825], [1.741, 2.702, 18.084], [6.205, 1.073, 22.85], [8.403, 2.821, 23.944], [3.262, 8.072, 23.781], [7.095, 6.326, 22.224], [4.596, 8.398, 17.651], [10.602, 7.955, 15.67], [1.932, 9.817, 23.823], [4.256, 8.017, 22.013], [7.095, 2.822, 22.225], [1.407, 3.009, 20.018], [8.401, 6.316, 23.94], [5.168, 6.284, 21.346], [0.809, 7.883, 20.719], [4.147, 1.14, 19.998], [3.45, 8.282, 20.149], [9.619, 4.572, 23.584], [9.854, 3.086, 19.81], [2.713, 1.133, 16.941], [3.258, 1.07, 23.77], [0.18, 2.814, 22.881], [3.931, 10.153, 16.316], [7.095, 9.824, 22.228], [9.122, 10.243, 16.221], [9.931, 9.691, 19.419], [8.4, 9.818, 23.95], [0.18, 6.319, 22.884], [0.179, 9.817, 22.892], [6.204, 8.073, 22.851], [0.892, 4.567, 24.657], [4.19, 4.556, 21.946], [4.223, 1.065, 22.014], [8.457, 8.306, 15.878], [8.261, 4.364, 19.498], [5.59, 6.602, 18.277], [7.906, 6.255, 20.222], [9.617, 8.072, 23.593], [8.364, 8.264, 19.652], [3.26, 4.573, 23.769], [1.393, 5.547, 16.599], [0.763, 1.086, 20.422], [2.635, 9.954, 21.924], [8.567, 4.345, 17.495], [8.538, 6.275, 15.397], [5.238, 2.719, 19.212], [5.145, 9.785, 21.39], [0.892, 1.072, 24.666], [9.187, 1.056, 19.896], [3.275, 7.622, 12.782], [6.017, 2.356, 13.122], [8.439, 7.63, 17.816], [1.931, 2.819, 23.817], [0.891, 8.066, 24.664], [0.88, 0.402, 16.596], [1.417, 9.693, 20.062], [6.232, 8.163, 19.438], [1.216, 4.969, 19.473], [2.629, 2.846, 21.911], [9.154, 3.789, 14.681], [9.99, 1.519, 14.991], [8.157, 8.501, 13.954], [3.988, 8.768, 13.003], [1.456, 7.3, 16.542], [3.352, 1.405, 12.404], [8.152, 4.612, 15.719], [6.123, 2.093, 11.461], [6.807, 9.439, 16.373], [8.511, 1.382, 18.032], [7.659, 2.841, 10.766], [5.883, 6.491, 16.312], [7.279, 2.657, 20.122], [5.043, 5.948, 13.695], [2.944, 1.649, 15.046], [1.206, 0.52, 13.487], [4.957, 3.114, 10.754], [3.642, 6.109, 18.483], [6.419, 4.302, 15.18], [8.351, 8.047, 12.702], [3.895, 8.868, 16.59], [5.923, 0.758, 18.246], [1.358, 7.814, 18.218], [4.18, 2.697, 17.514], [10.224, 0.568, 15.941], [7.287, 0.6, 16.914]]}, "run_times": ["melt and quench of 2 cells with the learned potential PET-MAD, 64 runs (170 atoms): 2,168 to 5,358 s each on 4 vCPUs (AMD EPYC, Intel Xeon).", "r²SCAN relaxation, 128 runs (170 atoms): 112 to 1,341 s each on 16 vCPUs (AMD EPYC, Intel Xeon).", "HSE06 single point, 4 runs (170 atoms): 652 to 922 s each on 16 vCPUs (AMD EPYC, Intel Xeon)."]}